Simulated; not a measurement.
{"formula": "MnTiO3", "space_group": "R-3", "property": "band gap and magnetic moments under pressure", "method": {"name": "r²SCAN+U (U = 1.7 eV on Mn and 1.4 eV on Ti), from cells of slightly less and more volume with the shape and atoms relaxed, at 0 K", "program": "dft", "known_error": "In our tests of r²SCAN on nine mostly stiff crystals without moments, the gap's dE/d ln V was on average 1.0 eV from the measured one and its dE/dP 7 meV per GPa, though a soft crystal's error per GPa can be many times that, and those tests say nothing of a magnet's slopes."}, "notes": ["The remaining notes are on the crystal's structure and ground state.", "In our tests on oxides of divalent Mn or Ni, the gap in r²SCAN with a U was mostly too narrow, by up to 1.8 eV.", "r²SCAN+U can choose the wrong magnetic order, or give one to a crystal that really has none."], "values": {"gap_slope_with_pressure_meV_per_GPa": -21.9, "gap_slope_with_log_volume_eV": 3.8, "least_direct_gap_slope_with_log_volume_eV": 3.71, "log_moment_slope_with_log_volume": 0.13, "hydrostatic_bulk_modulus_GPa": 174}, "structure": {"cell": {"a": 5.143, "c": 14.29}, "sites": [["Mn", "6c", 0, 0, 0.1408], ["Ti", "6c", 0, 0, 0.3525], ["O", "18f", 0.015, 0.3775, 0.9227]], "relaxed_in": "r²SCAN+U (U = 1.7 eV on Mn and 1.4 eV on Ti)", "starting_structure": "a measured one from the Crystallography Open Database"}, "measured": ["The measured bulk modulus is 170 GPa (quoted by Deng et al., Journal of Materials Research, 2012).", "Crystals usually soften as they warm, so a modulus that is measured at room temperature tends to lie below the true one at 0 K."], "ground_state": {"method": "r²SCAN+U", "program": "dft", "energy_above_hull_meV_per_atom": 0, "band_gap_eV": 2.64, "magnetic_order": "antiferromagnetic"}, "notes_on_the_results": {"notes": ["With 2% less and more volume (steps of 0.02 in ln V), and the shape and atoms relaxed, in the same magnetic order, the pressure changes by +3.62 and −3.32 GPa, which is a bulk modulus of 174 GPa. Each 1% of volume changes a by 0.26% and c by 0.48%.", "The r²SCAN+U gap changes by −76 meV when squeezed and by +76 meV when stretched, so dE/d ln V is 3.80 eV and dE/dP is −21.9 meV per GPa.", "The least direct gap changes by −74 meV when squeezed and by +74 meV when stretched, so its dE/d ln V is 3.71 eV and its dE/dP is −21.4 meV per GPa.", "The integral of the spin density's size, which is 0.96 μB per atom, changes by −0.26% when squeezed and by +0.25% when stretched, so d ln m/d ln V is 0.13."]}, "run_times": {"this_property": ["r²SCAN+U relaxation in a fixed cell, 5 runs (10 atoms, 7×7×7 k-mesh, spin-polarised): from 11 s (1 step) to 25 s (4 steps) on 16 vCPUs (AMD EPYC), summing to 82 s.", "r²SCAN+U single point with band energies, 3 runs (10 atoms, 7×7×7 k-mesh, spin-polarised): from 10 s (bands at 41 k-points) to 12 s (bands at 55 k-points) on 16 vCPUs (AMD EPYC), summing to 32 s.", "Together these used 30 vCPU-minutes."]}}